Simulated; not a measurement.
{"formula": "ZnGe2F6", "space_group": "C2/c", "property": "relaxed structure and formation energy", "method": {"name": "r²SCAN+rVV10", "program": "dft", "known_error": "On crystals of molecules or chains in our tests, it missed measured formation enthalpies by 0.07 eV per atom and volumes by 3% on average; but in 131 F-rich crystals, r²SCAN+rVV10, mostly without a U, made every volume smaller than the measured one, by 6% on average. Its competing phases and elements may have used any of our builds. Put on one zero, their energies agreed within 0.13 meV per atom in nine of ten, but about one magnetic run in fifty ended in another state."}, "notes": ["The hull is built from a list of measured and predicted phases of these elements, in the same method. Most of those were relaxed by a learned potential and then loosely by DFT, which in a few left the potential's cell as it was.", "A label such as F1 counts that element's sites, in the structure's order.", "The formation energy is relative to hcp Zn, diamond Ge and F₂ molecules.", "Our list of phases has no other structure of this formula, so none was compared.", "The gap of a halide in r²SCAN+rVV10 is typically 25 to 35% too narrow, by our tests."], "caution": "Some of these results are doubtful; see the notes after them.", "values": {"formation_energy_eV_per_atom": -2.273, "energy_above_hull_meV_per_atom": 120, "cohesive_energy_eV_per_atom": 3.95, "band_gap_eV": 4.6, "gap_is_direct": true, "least_direct_gap_eV": 4.6, "density_g_per_cm3": 3.54, "volume_Å3_per_atom": 16.9, "magnetic_order": "none", "dimensions_of_bonding": 1, "is_polar": false, "nearest_neighbours_Å": {"Ge–F": 1.8, "Zn–F": 1.96}, "neighbours": {"Zn": "6 F (2 at 1.96, 2 at 2.03 and 2 at 2.12 Å)", "Ge": "3 F (1 at 1.80, 1 at 1.94 and 1 at 2.00 Å) [GeF₃ trigonal pyramid; 1 more F at 2.61 Å]", "F1": "1 Ge at 2.00 Å and 2 Zn at 2.03 and 2.12 Å", "F2": "1 Ge at 1.94 Å and 1 Zn at 1.96 Å (Ge–F–Zn 105°)", "F3": "1 Ge at 1.80 Å"}, "shortest_distances_of_other_pairs_Å": {"Zn–Ge": 3.1, "Zn–Zn": 3.24}, "lowest_mixture_of_other_formulas": [{"formula": "ZnGeF6", "space_group": "R-3", "share_of_atoms": 0.889, "formation_energy_eV_per_atom": -2.692, "structure_is_by_analogy": true}, {"formula": "Ge", "share_of_atoms": 0.111}], "energy_above_that_mixture_meV_per_atom": 120}, "structure": {"cell": {"a": 10.577, "b": 12.151, "c": 5.927, "beta": 126.97}, "sites": [["Zn", "4e", 0, 0.054, 0.25], ["Ge", "8f", 0.1818, 0.3806, 0.1847], ["F", "8f", 0.1039, 0.0698, 0.6863], ["F", "8f", 0.1856, 0.1489, 0.4117], ["F", "8f", 0.1494, 0.5157, 0.2664]], "relaxed_in": "r²SCAN+rVV10", "before_relaxation": {"source": "a calculated one from the Alexandria database", "space_group": "C2/c", "cell": {"a": 11.027, "b": 12.881, "c": 5.803, "beta": 116.12}, "sites": [["Zn", "4e", 0, 0.0691, 0.25], ["Ge", "8f", 0.2168, 0.3846, 0.2575], ["F", "8f", 0.1014, 0.0505, 0.6666], ["F", "8f", 0.1596, 0.1628, 0.3773], ["F", "8f", 0.1648, 0.4957, 0.3924]]}}, "notes_on_the_results": {"notes": ["DFT reaches this structure both by itself and after a learned potential has taken the relaxation's first steps. No distortion of lower symmetry was looked for, except any that an order of spins or orbitals brings, so the crystal may be unstable against one.", "In a separate calculation of its elastic constants at 0 K, a strain lowered the structure's energy, so it came out mechanically unstable. These values are for it undistorted.", "The crystal's relaxation moved far from the starting structure.", "Through its 6 F, Zn shares edges with 2 Zn and 2 Ge, and corners with 2 Ge. Through its 3 F, Ge shares an edge with 1 Zn, and a corner with 1 Zn.", "The strongest bonds, judged by their lengths, form chains, and the shortest contact between those is F–F at 2.70 Å.", "No moments survive from a start with parallel spins.", "The band gap is direct, at the zone-boundary point k = (0, 1, 0). Here k is in the reciprocal axes of the conventional cell."]}, "run_times": {"relaxation_and_ground_state": ["The learned potential PET-MAD, first guess at the structure, which DFT may not use (18 atoms): 19 s on 4 vCPUs (AMD EPYC).", "r²SCAN+rVV10 single point, 2 runs (18 atoms, spin-polarised): 8 s (36 k-points) and 8 s (32 k-points) on 16 vCPUs (AMD EPYC).", "r²SCAN+rVV10 relaxation, 5 runs (18 atoms): from 6 s (36 k-points, 2 steps) to 22 s (36 k-points, 12 steps) on 16 vCPUs (AMD EPYC), summing to 58 s.", "r²SCAN+rVV10 single point with band energies, 3 runs (18 atoms, 36 k-points): from 7 s (bands at 30 k-points) to 11 s (bands at 89 k-points) on 16 vCPUs (AMD EPYC), summing to 26 s.", "Together these used 28 vCPU-minutes."]}}